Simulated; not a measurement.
{"formula": "SrMgAg2In2", "space_group": "P-3m1", "property": "relaxed structure and formation energy", "method": {"name": "r²SCAN", "program": "dft", "known_error": "On alloys and other crystals with few anions or none in our tests, it missed measured formation enthalpies by 0.05 eV per atom and volumes by 1.5% on average. Its competing phases and elements may have used any of our builds. Put on one zero, their energies agreed within 0.13 meV per atom in nine of ten, but about one magnetic run in fifty ended in another state."}, "notes": ["A learned potential took the relaxation's first steps, and DFT finished it. No distortion of lower symmetry was looked for, except any that an order of spins or orbitals brings, so the crystal may be unstable against one.", "The hull is built from a list of measured and predicted phases of these elements, in the same method. Most of those were relaxed by a learned potential and then loosely by DFT, which in a few left the potential's cell as it was.", "In our tests the cohesive energies of 22 transition metals missed by 0.4 eV per atom on average, and a compound carries its elements' errors in proportion.", "The states at the Fermi level are averaged over about 0.1 eV.", "Our list of phases has no other structure of this formula, so none was compared."], "values": {"formation_energy_eV_per_atom": -0.326, "energy_above_hull_meV_per_atom": 64, "cohesive_energy_eV_per_atom": 2.67, "band_gap_eV": 0.0, "states_at_fermi_level_per_eV_per_atom": 0.4, "unenhanced_sommerfeld_coefficient_mJ_per_K2_per_mol_of_atoms": 0.94, "density_g_per_cm3": 6.18, "volume_Å3_per_atom": 24.94, "magnetic_order": "none", "dimensions_of_bonding": 3, "is_polar": false, "nearest_neighbours_Å": {"Ag–In": 2.75, "Mg–Ag": 3.03, "Sr–In": 3.52}, "neighbours": {"Sr": "6 In at 3.52 Å, 6 Ag at 3.73 Å and 2 Mg at 3.85 Å", "Mg": "6 Ag at 3.03 Å, 6 In at 3.19 Å and 2 Sr at 3.85 Å", "Ag": "4 In (3 at 2.75 and 1 at 2.96 Å), 3 Mg at 3.03 Å and 3 Sr at 3.73 Å", "In": "4 Ag (3 at 2.75 and 1 at 2.96 Å), 3 Mg at 3.19 Å and 3 Sr at 3.52 Å"}, "shortest_distances_of_other_pairs_Å": {"Ag–Ag": 3.8}, "lowest_mixture_of_other_formulas": [{"formula": "SrIn2", "space_group": "P6_3/mmc", "share_of_atoms": 0.5, "formation_energy_eV_per_atom": -0.621, "structure_is_from": "the Materials Project"}, {"formula": "MgAg3", "space_group": "Cmcm", "share_of_atoms": 0.333, "formation_energy_eV_per_atom": -0.13, "structure_is_by_analogy": true}, {"formula": "MgAg", "space_group": "Pm-3m", "share_of_atoms": 0.167, "formation_energy_eV_per_atom": -0.211, "structure_is_from": "the Materials Project"}], "energy_above_that_mixture_meV_per_atom": 64}, "structure": {"cell": {"a": 4.735, "c": 7.707}, "sites": [["Sr", "1a", 0, 0, 0], ["Mg", "1b", 0, 0, 0.5], ["Ag", "2d", "1/3", "2/3", 0.329], ["In", "2d", "1/3", "2/3", 0.7127]], "relaxed_in": "r²SCAN", "before_relaxation": {"source": "a calculated one from the Alexandria database", "space_group": "P-3m1", "cell": {"a": 4.814, "c": 7.538}, "sites": [["Sr", "1a", 0, 0, 0], ["Mg", "1b", 0, 0, 0.5], ["Ag", "2d", "1/3", "2/3", 0.3169], ["In", "2d", "1/3", "2/3", 0.7172]]}}, "notes_on_the_results": {"notes": ["The formation energy is relative to fcc Sr (ferromagnetic in r²SCAN, unlike the real metal; the moments lower that metal by about 8 meV per Sr atom), hcp Mg, fcc Ag and tetragonal In.", "No lower state came from starting with parallel spins."]}, "run_times": {"relaxation_and_ground_state": ["The learned potential PET-MAD, first guess at the structure, which DFT may not use (6 atoms): 17 s on 4 vCPUs (AMD EPYC).", "r²SCAN single point, 5 runs (6 atoms): from 8 s (75 k-points, spin-polarised) to 18 s (756 k-points) on 4 vCPUs (Intel Xeon), summing to 62 s.", "r²SCAN relaxation (6 atoms, 288 k-points, 5 steps): 25 s on 4 vCPUs (Intel Xeon).", "r²SCAN relaxation (6 atoms, 756 k-points, 4 steps): 21 s on 16 vCPUs (Intel Xeon).", "r²SCAN single point with band energies (6 atoms, 375 k-points, bands at 190 k-points): 23 s on 4 vCPUs (Intel Xeon).", "Together these used 14 vCPU-minutes."]}}